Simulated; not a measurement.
{"material": "amorphous SiO₂/largely crystalline HfO₂ with an oxide layer of 75% Al and 25% Ga", "family": "dipole layers between amorphous silica and largely crystalline hafnia", "design": {"dopant": "Ga", "codopant": "Al", "share": 75}, "added_cations_1e14_per_cm2": {"Al": 5.44, "Ga": 1.81}, "method": "Learned potentials made this structure. NEP89 quenched the two films, and PET-MAD relaxed them, and then, with every mass set to 25 u, melted the middle of the stack at 5000 K, held it at 3200 K for 4.5 ps, cooled it to 1400 K in 9 ps and then to 100 K, and relaxed it. r²SCAN at 500 eV (PAW, Γ point, dipole correction) then relaxed it for up to 12 steps, towards 0.12 eV/Å. Atoms tagged 0 stayed where the potentials put them, and those tagged 2 moved as one body. The undoped stacks' and crystalline oxides' values were calculated beforehand in the DFT code, with the same PAW files. A threshold shift is the vacuum step of a blank, which is the same stack with a layer of HfO₂, less this stack's.", "check_against_measurements": "This method missed its check: for six elements, differences between mean shifts were 0.32 V off, where 0.25 was allowed and predicting no change gives 0.44. That supports a large change's direction, and not its size. The other quantities are unchecked. Measured with Al alone, in other stacks: +40 mV for each 10¹⁴/cm² (Suarez-Segovia et al., IEEE Electron Device Letters), and +0.12 V for 0.56 nm of its oxide (Zheng et al., IEEE Transactions on Electron Devices, 2022). No measured shift was compared for Ga.", "limits": "There is no silicon channel, gate metal or fixed charge, and the layer was put at the interface by hand. The potentials have no explicit long-range electrostatics. PET-MAD's energies favour large dipoles more than r²SCAN's do, so it probably exaggerates differences between layers. The slab's free faces can set its gap. The melt's height is fixed by an assumed volume for each oxide, which the added thickness mostly repeats.", "note": "This is one small glass. Its step scatters from glass to glass by 0.6 to 1.2 V, depending on the layer, so only the mean of many is a prediction. A state's shares are as the DFT code divides it among the atoms, and another division would give other shares.", "zero_of_the_shifts": "The blank only adds HfO₂ to HfO₂, which should shift nothing, yet its vacuum step lies 0.26 ± 0.05 V from that of the stack with no layer, for an unknown cause. So the zero of these shifts is unsure by about that much, and those from the blank were mostly more negative than the measured ones.", "threshold_shift_of_all_cells_V": {"mean": 0.193, "standard_error": 0.076, "cells": 128, "mean_from_the_stack_with_no_layer": 0.458}, "r2SCAN": {"vacuum_step_hafnia_less_silica_eV": -1.935, "slab_gap_eV": 3.62, "highest_filled_state_shares": {"O": 0.95, "Si": 0.01, "Hf": 0.01, "Al": 0.02, "Ga": 0.01}, "lowest_empty_state_shares": {"O": 0.39, "Si": 0.0, "Hf": 0.61, "Al": 0.0, "Ga": 0.0}, "threshold_shift_V": 0.547, "largest_force_left_eV_per_angstrom": 0.078, "dopants": {"Al": {"effective_coordination_number": 4.42, "oxygen_bond_angstrom": 1.815, "share_of_its_oxygens_on_Si": 0.3, "share_of_its_oxygens_on_Hf": 0.48}, "Ga": {"effective_coordination_number": 3.9, "oxygen_bond_angstrom": 1.836, "share_of_its_oxygens_on_Si": 0.38, "share_of_its_oxygens_on_Hf": 0.0}}, "Si_O_Si_bridges": 42, "oxygens_on_one_Si": 11, "O_O_bonds": 0}, "structure_from_the_learned_potentials": {"cell_angstrom": [10.5, 10.5, 28.0], "elements": "O O O Si O O Si Si O O O O O O Si O O Si Si O O O Si O O Si Si Si Si O O O Si Si O O O O O O O O O Si O Si O O O O O O Si Si Si O Si O Si O Si O O Si O Si Si O O O O O O O Hf O O O Hf O O O Hf O O O O Hf Hf Hf O Hf Hf Hf O Hf Hf O Hf O Hf Hf O O O Hf Hf O O O O O Hf O O O Hf O O O Hf Hf O Hf O Hf Hf O O O O O O O O O Hf O O O O O O O O O O O O O O Al Al O Al O O Ga Al Al Al Ga O O", "tags": "00101011101100111000011000001111010101111000110011001100011111110000110021212221121112122211212111211121221221111212221222212111111222112222121211111111111111111111", "positions_angstrom": [[1.993, 1.491, 8.616], [4.124, 2.274, 7.219], [10.116, 8.342, 12.365], [9.264, 4.665, 5.695], [8.944, 9.114, 10.018], [5.684, 2.677, 5.188], [4.953, 10.069, 9.243], [3.446, 3.709, 11.133], [7.967, 0.925, 9.976], [8.797, 4.752, 7.249], [4.732, 7.861, 12.057], [0.61, 5.598, 9.225], [2.145, 7.383, 7.679], [10.11, 0.345, 8.371], [5.914, 5.417, 9.889], [9.753, 6.663, 17.345], [3.183, 3.498, 9.564], [0.971, 0.713, 7.609], [4.201, 2.12, 5.613], [4.209, 0.537, 5.251], [8.827, 8.846, 5.704], [3.683, 2.364, 11.993], [8.684, 10.339, 9.006], [0.707, 1.694, 6.326], [6.186, 9.282, 5.684], [2.077, 8.446, 6.446], [9.853, 7.606, 6.014], [4.667, 9.713, 6.072], [6.668, 1.155, 10.929], [6.98, 1.741, 14.444], [5.012, 6.701, 9.668], [6.485, 4.67, 8.592], [0.854, 7.152, 8.644], [6.373, 4.115, 11.878], [7.365, 2.613, 7.318], [5.015, 4.314, 10.837], [4.688, 10.034, 7.66], [0.285, 6.052, 13.502], [9.229, 6.577, 10.576], [0.794, 8.103, 9.946], [6.474, 0.286, 12.287], [10.065, 7.369, 7.641], [2.804, 2.816, 5.04], [7.881, 3.848, 8.236], [5.368, 1.005, 9.907], [10.25, 4.48, 13.208], [1.689, 9.894, 7.051], [1.978, 3.761, 7.317], [8.862, 3.952, 9.527], [3.728, 9.183, 9.92], [3.549, 8.567, 5.771], [7.71, 10.076, 7.708], [6.295, 0.382, 13.929], [9.858, 5.112, 10.193], [2.926, 2.761, 8.186], [8.186, 3.61, 5.022], [1.425, 3.113, 5.932], [6.083, 9.025, 9.866], [9.998, 7.508, 13.788], [1.041, 3.688, 13.766], [4.848, 8.114, 10.52], [8.88, 4.117, 13.97], [7.041, 5.379, 11.081], [9.878, 8.054, 10.788], [9.304, 6.249, 5.278], [7.235, 2.443, 5.696], [7.643, 9.903, 6.097], [7.726, 0.898, 5.406], [6.9, 2.679, 11.457], [10.172, 4.362, 11.592], [0.268, 4.088, 5.361], [0.856, 7.983, 5.463], [8.337, 4.87, 22.926], [9.418, 8.381, 19.324], [1.793, 3.117, 22.55], [6.109, 4.686, 15.775], [8.335, 1.371, 22.922], [0.322, 10.118, 21.164], [9.708, 8.368, 21.451], [4.202, 1.373, 19.163], [6.851, 8.302, 19.186], [0.32, 3.12, 21.163], [5.512, 8.45, 17.658], [9.285, 9.944, 17.309], [9.416, 4.888, 19.355], [3.044, 10.125, 20.967], [2.536, 1.605, 15.223], [1.794, 10.118, 22.552], [1.794, 6.617, 22.546], [7.044, 6.618, 22.554], [3.662, 3.388, 17.203], [2.622, 3.02, 18.894], [4.46, 8.37, 21.448], [2.709, 10.027, 18.672], [3.088, 8.37, 22.918], [8.021, 10.074, 18.919], [8.218, 6.73, 18.777], [6.889, 5.072, 18.79], [7.04, 3.117, 22.55], [1.141, 2.924, 17.277], [8.004, 3.231, 18.901], [0.173, 4.861, 17.425], [0.645, 1.369, 22.978], [5.599, 7.092, 14.599], [3.088, 4.867, 22.916], [9.708, 1.368, 21.451], [0.003, 1.205, 17.331], [5.897, 8.372, 22.978], [5.57, 3.117, 21.16], [3.954, 9.913, 17.054], [9.434, 1.523, 19.053], [8.876, 3.899, 17.138], [7.941, 3.136, 15.4], [3.046, 6.62, 20.962], [1.726, 8.089, 18.354], [5.572, 6.62, 21.164], [4.455, 1.367, 21.451], [0.647, 4.871, 22.976], [8.468, 7.237, 14.141], [8.296, 10.118, 20.967], [7.043, 10.118, 22.55], [9.706, 4.869, 21.451], [8.338, 8.368, 22.924], [5.324, 4.627, 17.565], [0.647, 8.366, 22.977], [2.989, 6.552, 18.891], [0.137, 8.497, 17.012], [3.553, 3.87, 14.546], [4.439, 6.565, 17.462], [1.661, 1.215, 19.03], [6.408, 2.775, 17.522], [8.294, 6.618, 20.968], [0.322, 6.618, 21.156], [5.896, 4.868, 22.975], [7.028, 1.385, 19.493], [1.658, 4.973, 18.844], [4.459, 4.868, 21.446], [5.894, 1.368, 22.977], [3.041, 3.114, 20.963], [3.086, 1.37, 22.926], [4.142, 4.766, 19.366], [8.292, 3.122, 20.966], [7.141, 7.556, 16.815], [5.574, 10.119, 21.158], [3.016, 9.078, 14.498], [0.181, 8.227, 15.073], [1.513, 5.014, 15.977], [3.434, 6.204, 14.071], [4.129, 8.43, 19.296], [2.622, 4.822, 11.879], [6.393, 10.314, 17.643], [2.27, 5.003, 13.626], [2.34, 3.372, 15.88], [6.724, 9.533, 14.663], [5.022, 5.356, 14.494], [1.377, 10.205, 16.972], [5.879, 4.378, 13.316], [4.085, 7.89, 13.755], [3.283, 10.46, 15.449], [7.118, 7.848, 15.007], [5.748, 1.318, 18.303], [3.672, 2.167, 13.782], [9.354, 1.803, 15.88], [4.687, 0.682, 14.31]]}, "structure_after_r2SCAN": {"cell_angstrom": [10.5, 10.5, 28.0], "elements": "O O O Si O O Si Si O O O O O O Si O O Si Si O O O Si O O Si Si Si Si O O O Si Si O O O O O O O O O Si O Si O O O O O O Si Si Si O Si O Si O Si O O Si O Si Si O O O O O O O Hf O O O Hf O O O Hf O O O O Hf Hf Hf O Hf Hf Hf O Hf Hf O Hf O Hf Hf O O O Hf Hf O O O O O Hf O O O Hf O O O Hf Hf O Hf O Hf Hf O O O O O O O O O Hf O O O O O O O O O O O O O O Al Al O Al O O Ga Al Al Al Ga O O", "tags": "00101011101100111000011000001111010101111000110011001100011111110000110021212221121112122211212111211121221221111212221222212111111222112222121211111111111111111111", "positions_angstrom": [[1.993, 1.491, 8.616], [4.124, 2.274, 7.219], [10.232, 8.316, 12.332], [9.264, 4.665, 5.695], [8.962, 9.051, 9.99], [5.684, 2.677, 5.188], [4.991, 10.043, 9.23], [3.472, 3.707, 11.122], [8.035, 0.882, 9.97], [8.797, 4.752, 7.249], [4.906, 7.891, 12.049], [0.643, 5.586, 9.178], [2.145, 7.383, 7.679], [10.11, 0.345, 8.371], [5.904, 5.402, 9.87], [10.104, 6.735, 17.217], [3.194, 3.52, 9.552], [0.971, 0.713, 7.609], [4.201, 2.12, 5.613], [4.209, 0.537, 5.251], [8.827, 8.846, 5.704], [3.705, 2.324, 11.921], [8.71, 10.293, 8.988], [0.707, 1.694, 6.326], [6.186, 9.282, 5.684], [2.077, 8.446, 6.446], [9.853, 7.606, 6.014], [4.667, 9.713, 6.072], [6.741, 1.119, 10.903], [7.183, 1.65, 14.463], [4.973, 6.665, 9.676], [6.488, 4.673, 8.572], [0.854, 7.152, 8.644], [6.462, 4.076, 11.802], [7.365, 2.613, 7.318], [5.064, 4.266, 10.82], [4.688, 10.034, 7.66], [0.483, 5.98, 13.418], [9.297, 6.528, 10.603], [0.828, 8.097, 9.938], [6.594, 0.261, 12.273], [10.065, 7.369, 7.641], [2.804, 2.816, 5.04], [7.881, 3.848, 8.236], [5.43, 0.963, 9.906], [10.432, 4.39, 13.095], [1.689, 9.894, 7.051], [1.978, 3.761, 7.317], [8.877, 3.94, 9.515], [3.779, 9.182, 9.954], [3.549, 8.567, 5.771], [7.71, 10.076, 7.708], [6.425, 0.342, 13.912], [9.915, 5.078, 10.148], [2.926, 2.761, 8.186], [8.186, 3.61, 5.022], [1.425, 3.113, 5.932], [6.128, 8.97, 9.788], [10.211, 7.441, 13.718], [1.201, 3.61, 13.681], [4.904, 8.098, 10.503], [9.038, 4.068, 13.83], [7.061, 5.386, 11.033], [9.92, 8.023, 10.772], [9.304, 6.249, 5.278], [7.235, 2.443, 5.696], [7.643, 9.903, 6.097], [7.726, 0.898, 5.406], [6.993, 2.652, 11.373], [10.332, 4.283, 11.489], [0.268, 4.088, 5.361], [0.856, 7.983, 5.463], [8.713, 4.95, 22.771], [9.785, 8.452, 19.168], [2.168, 3.197, 22.395], [6.371, 4.699, 15.658], [8.71, 1.45, 22.766], [0.697, 10.198, 21.01], [10.083, 8.447, 21.296], [4.582, 1.466, 19.046], [7.221, 8.392, 19.039], [0.695, 3.199, 21.008], [5.866, 8.542, 17.52], [9.687, 9.989, 17.159], [9.795, 4.927, 19.188], [3.42, 10.205, 20.812], [2.698, 1.627, 15.185], [2.169, 10.198, 22.397], [2.169, 6.696, 22.391], [7.42, 6.697, 22.399], [3.981, 3.46, 17.093], [2.947, 3.103, 18.77], [4.835, 8.45, 21.293], [3.079, 10.089, 18.57], [3.463, 8.45, 22.763], [8.408, 10.161, 18.762], [8.548, 6.809, 18.615], [7.25, 5.132, 18.674], [7.416, 3.197, 22.396], [1.439, 3.012, 17.198], [8.38, 3.29, 18.744], [0.471, 4.92, 17.244], [1.02, 1.449, 22.823], [5.827, 7.008, 14.506], [3.464, 4.947, 22.761], [10.083, 1.448, 21.296], [0.356, 1.256, 17.103], [6.272, 8.451, 22.823], [5.945, 3.197, 21.005], [4.319, 10.012, 16.982], [9.808, 1.592, 18.849], [9.168, 3.999, 16.95], [8.118, 3.141, 15.294], [3.422, 6.699, 20.807], [2.089, 8.176, 18.236], [5.948, 6.699, 21.009], [4.83, 1.447, 21.296], [1.022, 4.95, 22.821], [8.7, 7.15, 14.115], [8.671, 10.198, 20.812], [7.418, 10.198, 22.395], [10.081, 4.948, 21.296], [8.714, 8.448, 22.769], [5.676, 4.701, 17.467], [1.022, 8.445, 22.822], [3.337, 6.627, 18.748], [0.511, 8.536, 16.876], [3.782, 3.843, 14.454], [4.785, 6.633, 17.338], [2.033, 1.265, 18.859], [6.758, 2.84, 17.394], [8.67, 6.698, 20.813], [0.698, 6.697, 21.001], [6.271, 4.948, 22.82], [7.399, 1.458, 19.36], [2.003, 5.084, 18.636], [4.834, 4.948, 21.291], [6.269, 1.447, 22.822], [3.416, 3.193, 20.808], [3.462, 1.449, 22.771], [4.477, 4.837, 19.231], [8.667, 3.201, 20.811], [7.451, 7.541, 16.711], [5.95, 10.199, 21.003], [3.247, 9.016, 14.571], [0.46, 8.18, 14.954], [1.793, 5.023, 15.737], [3.628, 6.184, 14.016], [4.509, 8.503, 19.16], [2.721, 4.84, 11.907], [6.782, 10.39, 17.509], [2.356, 5.037, 13.689], [2.648, 3.381, 15.806], [6.832, 9.462, 14.63], [5.191, 5.296, 14.393], [1.785, 10.242, 16.739], [6.06, 4.261, 13.276], [4.3, 7.864, 13.752], [3.388, 10.455, 15.463], [7.327, 7.78, 14.901], [6.113, 1.381, 18.172], [3.8, 2.131, 13.695], [9.619, 1.864, 15.766], [4.83, 0.678, 14.262]]}, "run_times": ["melt and quench of 2 cells with the learned potential PET-MAD, 64 runs (164 atoms): 2,020 to 6,448 s each on 4 vCPUs (AMD EPYC, Intel Xeon).", "r²SCAN relaxation, 128 runs (164 atoms): 102 to 666 s each on 16 vCPUs (AMD EPYC, Intel Xeon).", "HSE06 single point, 4 runs (164 atoms): 408 to 1,128 s each on 16 vCPUs (AMD EPYC, Intel Xeon)."]}